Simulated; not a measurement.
{"formula": "RaPuO4(OH)·H2O", "space_group": "P-1", "property": "Bader charges", "method": {"name": "r²SCAN+U (U = 1 eV on Pu), with Bader's analysis of the density", "program": "our DFT code", "known_error": "In our tests on over 100 crystals, our DFT code's and VASP's mean charges of an element differed by 0.01 e in the median, and by about 0.3 e at most, in perchlorates, where our DFT code's match a calculation with all the electrons."}, "notes": ["Sites are numbered by element in the order of the structure's list, and are given only where an element's atoms differ by 0.05 e or more.", "A Bader charge is not an oxidation state: in a salt it's usually smaller, and in an alloy it also counts how the atoms share the space.", "Our own script averages the atoms' charges, and gives any maximum of the density on a bond between two like atoms of a non-metal or metalloid to those atoms.", "The values leave out spin–orbit coupling.", "The remaining notes are on the crystal's structure and ground state.", "Nearly all the compounds of Ra from which the hull is built are copies of like elements' compounds, so a missing competing phase is likelier than usual.", "With spin–orbit coupling a gap in r²SCAN+U is usually too narrow, so it needn't be nearer the real one than the gap without.", "r²SCAN+U can choose the wrong magnetic order, or give one to a crystal that really has none."], "caution": "The crystal's structure or ground state is in some doubt; see the notes after the results.", "structure": {"cell": {"a": 6.845, "b": 7.072, "c": 7.588, "alpha": 89.74, "beta": 65.54, "gamma": 65.41}, "sites": [["Ra", "2i", 0.2136, 0.453, 0.166], ["Pu", "1a", 0, 0, 0], ["Pu", "1h", 0.5, 0.5, 0.5], ["O", "2i", 0.0734, 0.229, 0.9805], ["O", "2i", 0.2142, 0.4959, 0.5379], ["O", "2i", 0.2465, 0.8425, 0.0677], ["O", "2i", 0.2934, 0.8622, 0.6652], ["O", "2i", 0.326, 0.0751, 0.3379], ["O", "2i", 0.4693, 0.4266, 0.7425], ["H", "2i", 0.2627, 0.9512, 0.5722], ["H", "2i", 0.3614, 0.9493, 0.2558], ["H", "2i", 0.4793, 0.0639, 0.3259]], "relaxed_in": "r²SCAN+U (U = 1 eV on Pu)", "starting_structure": "a guess, made by putting other elements into another crystal's structure, with its cell estimated from like compounds, by learned potentials and a fit to DFT's volumes"}, "values": {"mean_charges_e": {"Ra": 1.73, "Pu": 2.78, "O": -1.06, "H": 0.61}, "charges_of_unlike_sites_e": {"O1": -0.97, "O2": -0.97, "O3": -0.96, "O4": -1.24, "O5": -1.24, "O6": -0.96}, "mean_basin_volumes_Å3": {"Ra": 27.9, "Pu": 13.6, "O": 16.5, "H": 2.2}}, "ground_state": {"method": "r²SCAN+U", "program": "our DFT code", "energy_above_hull_meV_per_atom": 14, "magnetic_order": "ferrimagnetic"}, "notes_on_the_results": {"notes": ["The remaining notes are on the crystal's structure and ground state.", "The ground state's moments on plutonium are the spins alone, without the orbital moments that spin–orbit coupling brings. The real moments on plutonium, and their order, may be quite different, or they may vanish.", "Its opposed Pu moments are equal, as in an antiferromagnet, and it counts as ferrimagnetic only because no symmetry relates their sites."]}, "run_times": {"this_property": ["Our DFT code, r²SCAN+U single point with Bader charges (22 atoms, 144 k-points, spin-polarised): 1.8 min on 16 vCPUs (Intel Xeon)."]}}